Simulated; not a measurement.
{"formula": "La2NiRhSi4", "space_group": "Amm2", "property": "relaxed structure and formation energy", "method": {"name": "r²SCAN", "program": "dft", "known_error": "On magnetic metals in our tests, it missed measured formation enthalpies by 0.08 eV per atom and volumes by 2% on average. Its competing phases and elements may have used any of our builds. Put on one zero, their energies agreed within 0.13 meV per atom in nine of ten, but about one magnetic run in fifty ended in another state."}, "notes": ["A learned potential took the relaxation's first steps, and DFT finished it. No distortion of lower symmetry was looked for, except any that an order of spins or orbitals brings, so the crystal may be unstable against one.", "The hull is built from a list of measured and predicted phases of these elements, in the same method. Most of those were relaxed by a learned potential and then loosely by DFT, which in a few left the potential's cell as it was.", "In our tests the cohesive energies of 22 transition metals missed by 0.4 eV per atom on average, and a compound carries its elements' errors in proportion.", "The states at the Fermi level are averaged over about 0.1 eV.", "A label such as La1 counts that element's sites, in the structure's order.", "The formation energy is relative to double hcp La, ferromagnetic fcc Ni, fcc Rh and diamond Si.", "Our list of phases has no other structure of this formula, so none was compared."], "caution": "Some of these results are doubtful; see the notes after them.", "values": {"formation_energy_eV_per_atom": -0.862, "energy_above_hull_meV_per_atom": 51, "cohesive_energy_eV_per_atom": 5.44, "band_gap_eV": 0.0, "states_at_fermi_level_per_eV_per_atom": 0.5, "unenhanced_sommerfeld_coefficient_mJ_per_K2_per_mol_of_atoms": 1.18, "density_g_per_cm3": 6.16, "volume_Å3_per_atom": 18.6, "magnetic_order": "ferromagnetic", "kind_of_order_is_decided_in_this_method": false, "net_moment_μB_per_formula_unit": 0.92, "dimensions_of_bonding": 3, "is_polar": true, "nearest_neighbours_Å": {"Ni–Si": 2.36, "Rh–Si": 2.36, "Si–Si": 2.42, "La–Si": 3.16}, "neighbours": {"La1 and La2": "10 Si at 3.16 to 3.24 Å, 2 Rh at 3.24 to 3.29 Å and 2 Ni at 3.24 to 3.29 Å [1 more Si at 3.67 Å]", "Ni": "4 Si (2 at 2.36 and 2 at 2.41 Å), 4 Rh at 2.95 Å and 4 La (2 at 3.24 and 2 at 3.29 Å)", "Rh": "4 Si (2 at 2.36 and 2 at 2.41 Å), 4 Ni at 2.95 Å and 4 La (2 at 3.24 and 2 at 3.29 Å)", "Si1 and Si4": "3 Si at 2.42 to 2.49 Å and 6 La at 3.16 to 3.21 Å", "Si2 and Si3": "2 Rh at 2.36 to 2.41 Å, 2 Ni at 2.36 to 2.41 Å, 1 Si at 2.49 Å and 4 La at 3.24 Å [1 more La at 3.67 Å]"}, "lowest_mixture_of_other_formulas": [{"formula": "LaNiSi2", "space_group": "Cmcm", "share_of_atoms": 0.5, "formation_energy_eV_per_atom": -0.832, "structure_is_from": "the Materials Project"}, {"formula": "La2Rh3Si5", "space_group": "Ibam", "share_of_atoms": 0.312, "formation_energy_eV_per_atom": -0.997, "structure_is_from": "the Materials Project"}, {"formula": "La2RhSi3", "space_group": "P6/mmm", "share_of_atoms": 0.188, "formation_energy_eV_per_atom": -0.989, "structure_is_from": "the Materials Project"}], "energy_above_that_mixture_meV_per_atom": 51}, "structure": {"cell": {"a": 4.103, "b": 4.229, "c": 17.149}, "sites": [["La", "2a", 0, 0, 0], ["La", "2b", 0.5, 0, 0.2071], ["Ni", "2a", 0, 0, 0.3532], ["Rh", "2b", 0.5, 0, 0.854], ["Si", "2a", 0, 0, 0.6408], ["Si", "2a", 0, 0, 0.7859], ["Si", "2b", 0.5, 0, 0.4211], ["Si", "2b", 0.5, 0, 0.5663]], "relaxed_in": "r²SCAN", "before_relaxation": {"source": "a calculated one from the Open Quantum Materials Database", "space_group": "Amm2", "cell": {"a": 4.114, "b": 4.222, "c": 17.141}, "sites": [["La", "2a", 0, 0, 0], ["La", "2b", 0.5, 0, 0.2061], ["Ni", "2a", 0, 0, 0.3526], ["Rh", "2b", 0.5, 0, 0.8537], ["Si", "2a", 0, 0, 0.6403], ["Si", "2a", 0, 0, 0.785], ["Si", "2b", 0.5, 0, 0.421], ["Si", "2b", 0.5, 0, 0.5659]]}}, "notes_on_the_results": {"notes": ["The magnetic order is undecided, since the lowest states are too close to rank with confidence. DFT often gives a metal weak moments that the real one lacks, so this one's may not be real."]}, "run_times": {"relaxation_and_ground_state": ["The learned potential PET-OMat, first guess at the structure, which DFT may not use (8 atoms): 11 s on 4 vCPUs (AMD EPYC).", "r²SCAN single point, 7 runs (8 atoms): from 11 s (200 k-points, light settings) to 32 s (576 k-points) on 4 vCPUs (AMD EPYC), summing to 2.5 min.", "r²SCAN single point, 10 runs (spin-polarised): from 15 s (16 atoms, 100 k-points, light settings) to 36 s (16 atoms, 288 k-points) on 16 vCPUs (AMD EPYC), summing to 3.9 min.", "r²SCAN relaxation, 2 runs (8 atoms, 270 k-points): 14 s (5 steps) and 17 s (spin-polarised, 6 steps) on 16 vCPUs (AMD EPYC).", "r²SCAN single point with band energies (8 atoms, 576 k-points, bands at 258 k-points, spin-polarised): 39 s on 16 vCPUs (AMD EPYC).", "Together these used 91 vCPU-minutes."]}}